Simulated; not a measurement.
{"formula": "CdGa4Sb4S", "space_group": "R3m", "property": "refractive index and optical absorption", "method": {"name": "r²SCAN+rVV10 by independent particles, moved to HSE06's gap, without excitons, local fields, phonons or spin–orbit coupling", "program": "dft", "known_error": "In our tests on 54 crystals with direct gaps over 1.2 eV, it missed the refractive index measured below the gap by 3% on average, while Abbe numbers were about a quarter too high, and absorption near the edge was often only half the measured."}, "notes": ["If p, d or f levels of Sb form a band edge, spin–orbit coupling mixes them, which can shrink the spread between polarisations.", "The remaining notes are on the crystal's structure and ground state.", "The ground state's two gaps alone don't show whether spin–orbit coupling has inverted the bands.", "With spin–orbit coupling a gap in r²SCAN+rVV10 is usually too narrow, unless the bands are inverted, so it needn't be nearer the real one than the gap without."], "caution": "Some of these results are doubtful; see the notes after them.", "structure": {"cell": {"a": 4.289, "c": 52.384}, "sites": [["Cd", "3a", 0, 0, 0], ["Ga", "3a", 0, 0, 0.1961], ["Ga", "3a", 0, 0, 0.3946], ["Ga", "3a", 0, 0, 0.5969], ["Ga", "3a", 0, 0, 0.7952], ["Sb", "3a", 0, 0, 0.1455], ["Sb", "3a", 0, 0, 0.5463], ["Sb", "3a", 0, 0, 0.7446], ["Sb", "3a", 0, 0, 0.9471], ["S", "3a", 0, 0, 0.3505]], "relaxed_in": "r²SCAN+rVV10", "starting_structure": "a calculated one, made by putting other elements into a structure from the Materials Project or the Crystallography Open Database and relaxing it with the learned potential PET-OMat"}, "values": {"refractive_index_at_long_wavelengths": 3.43, "electronic_permittivity": 11.8, "refractive_index_at_589_nm": 4.26, "refractive_index_at_589_nm_by_polarisation": {"across c": 4.38, "along c": 3.99}, "birefringence_at_long_wavelengths": 0.11, "birefringence_at_589_nm": 0.39, "abbe_number": null, "onset_of_direct_absorption_at_1_per_μm_eV": 0.95, "onset_above_band_gap_eV": 0.19, "onset_of_direct_absorption_at_10_per_μm_eV": 2.07, "direct_absorption_at_589_nm_per_μm": 12, "efficiency_of_an_ideal_solar_cell_0.5_μm_thick_by_direct_absorption_percent": 21.5}, "ground_state": {"method": "r²SCAN+rVV10", "program": "dft", "energy_above_hull_meV_per_atom": 8, "magnetic_order": "none"}, "notes_on_the_results": {"notes": ["Every transition is moved up by 0.36 eV, which makes the least direct gap 0.76 eV, as in HSE06. That is also its band gap.", "The transition across r²SCAN+rVV10's least direct gap, at Γ, is allowed: its Kane energy 2|p|²/m is 5.31 eV, as a mean over polarisations (8.0 across c and 0.00 along c). That is summed over the 2 transitions within about 0.03 eV of the lowest.", "Some polarisation reaches 1 per μm at 0.81 eV, and at 1.21 eV all of them do, a spread of 0.40 eV. By axis, it is first reached at 0.81 eV across c and 1.21 eV along c. In between, the strongest absorption falls back to 1.4 per μm, at 1.14 eV.", "Up to 8 eV, the mean ε₂, smoothed, has peaks of 13 at 2.7 eV and 20 at 4.2 eV.", "Light of 589 nm lies above the direct gap, so the index there is the real part of a complex one, which we haven't tested and which can change fast with the wavelength. The mean index rises by 0.3855 from 656 to 486 nm, for an Abbe number of 8.4, which doesn't count, since the crystal absorbs at or near those wavelengths.", "Sunlight (AM1.5G) offers 56.9 mA/cm² above the band gap of 0.76 eV, of which a film 500 nm thick on a mirror, with no reflection at its front, absorbs 48.8. With only the radiative loss of a perfect absorber with that gap, a film's efficiency would be 21.5%.", "Spin–orbit coupling, which is left out, narrows the least direct gap by 0.24 eV, and may move the onsets by as much. A solar cell's efficiency could be far from this one.", "The onsets share the error of HSE06's gap. In our tests on 27 semiconductors to which it gave under 1 eV, HSE06 missed the measured gap by 0.2 eV on average.", "The remaining notes are on the crystal's structure and ground state.", "In r²SCAN+rVV10, a gap as narrow as this crystal's is often half the real one, or less."]}, "run_times": {"this_property": ["HSE06 single point with band energies (10 atoms, 64 k-points, bands at 2 k-points): 80 s on 16 vCPUs (AMD EPYC).", "r²SCAN+rVV10 single point with independent-particle optics, 2 runs (10 atoms, 128 k-points): 36 s (1 k-point for the optics, 14 empty bands) and 9.8 min (50 empty bands) on 4 vCPUs (AMD EPYC).", "Together these used 63 vCPU-minutes."]}}